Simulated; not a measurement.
{"formula": "IrTe2", "space_group": "P-3m1", "property": "electric field gradients and quadrupole couplings", "method": {"name": "r²SCAN+rVV10", "program": "dft", "known_error": "These runs use's own PAW data, which differ from the ground state's."}, "notes": ["The gradients are for atoms at rest. Vzz is the tensor's principal value of largest size. A coupling is the size of eQVzz/h, for the isotope's tabulated quadrupole moment Q (Stone, IAEA, INDC(NDS)-0833, 2021).", "Spin–orbit coupling is left out, which can move the gradients at and beside Ir and Te. In our tests it moved some heavy elements' by next to nothing, and Bi's in Bi₂Se₃ by over half.", "The remaining notes are on the crystal's structure and ground state.", "A real form can lie above another if it is made at high pressure or temperature. DFT can also misrank two forms, as r²SCAN puts rutile above anatase, and hcp Co above bcc."], "caution": "Some of these results are doubtful; see the notes after them.", "values": {"sites": {"Ir": {"Vzz_1e21_V_per_m2": 5.45, "asymmetry": 0.0, "Vzz_axis": "along c", "isotope": "191Ir", "quadrupole_coupling_size_MHz": 108, "highest_NQR_line_MHz": 53.8}, "Te": {"Vzz_1e21_V_per_m2": -1.39, "asymmetry": 0.0}}}, "structure": {"cell": {"a": 3.942, "c": 5.427}, "sites": [["Ir", "1a", 0, 0, 0], ["Te", "2d", "1/3", "2/3", 0.2519]], "relaxed_in": "r²SCAN+rVV10", "starting_structure": "a calculated one from the Materials Project"}, "ground_state": {"method": "r²SCAN+rVV10", "program": "dft", "energy_above_hull_meV_per_atom": 37, "magnetic_order": "none"}, "notes_on_the_results": {"notes": ["By Löwdin's projections in the DFT code, Ir's d orbitals hold 8.14 electrons, and dxy + dx²−y² − (dxz + dyz)/2 − dz² is +0.01, with z along the axis of Vzz. These counts move charge from anions to cations, so they compare only between sites with like neighbours, and to about 0.03 electron. A positive imbalance makes Vzz more positive, but uneven p orbitals, which aren't counted, often outweigh it.", "The gradient at Ir is less sure than the known error says.", "At Te, a coarser mesh of k-points may change the gradient by up to a quarter, or by 0.04 × 10²¹ V/m² where it is small.", "The remaining notes are on the crystal's structure and ground state.", "The crystal lies 37 meV per atom above another structure of this formula, one from the Materials Project in space group C2/m."]}, "run_times": {"this_property": ["r²SCAN+rVV10 single point with electric field gradients (3 atoms, 16,464 k-points): 3.1 min on 4 vCPUs (Intel Xeon).", "r²SCAN+rVV10 single point with electric field gradients on a coarser k-mesh as a check (3 atoms, 6,480 k-points): 63 s on 4 vCPUs (Intel Xeon).", "r²SCAN+rVV10 single point (3 atoms, 3,468 k-points): 16 s on 4 vCPUs (AMD EPYC).", "Together these used 18 vCPU-minutes."]}}